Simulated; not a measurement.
{"formula": "NaTiNbSe4", "space_group": "Cm", "property": "magnetic ground state among collinear orders", "method": {"name": "r²SCAN", "program": "dft", "known_error": "On metals with no moment on V to Ni or in an f shell in our tests, it told rightly whether a magnet has a net moment or is an antiferromagnet in 4 of 7, gave moments to 7 of 18 that have no magnetic order, and made weak magnets' moments several times too large. Its competing phases and elements may have used any of our builds. Put on one zero, their energies agreed within 0.13 meV per atom in nine of ten, but about one magnetic run in fifty ended in another state."}, "notes": ["The moments are spins alone, and a site's is that within a sphere whose radius is about 0.4 of its atom's shortest bond.", "Without a U, r²SCAN can turn an insulating sulfide or selenide with moments into a metal, as r²SCAN did GaV₄S₈ in our tests, though most such metals had no gap in HSE06 either.", "r²SCAN can give a metal moments that are too large, or that the real one lacks, and can choose the wrong order."], "caution": "Some of these results are doubtful; see the notes after them.", "structure": {"cell": {"a": 15.444, "b": 3.64, "c": 6.289, "beta": 110.96}, "sites": [["Na", "2a", 0, 0, 0], ["Ti", "2a", 0.2514, 0, 0.2865], ["Nb", "2a", 0.7488, 0, 0.73], ["Se", "2a", 0.1347, 0, 0.4927], ["Se", "2a", 0.3518, 0, 0.0183], ["Se", "2a", 0.6507, 0, 0.0099], ["Se", "2a", 0.863, 0, 0.5154]], "relaxed_in": "r²SCAN", "starting_structure": "a calculated one, made by putting other elements into a structure from the Materials Project or the Crystallography Open Database and relaxing it with the learned potential PET-OMat"}, "values": {"magnetic_order": "antiferromagnetic", "kind_of_order_is_decided_in_this_method": false, "net_moment_μB_per_formula_unit": 0.0, "site_moments_μB": {"Ti": [0.53, -0.53], "Nb": [0.67, -0.67]}, "list_of_orders": [{"order": "the ground state's order (spins opposed in none of the Ti–Ti pairs at 3.64 Å, all of the Nb–Ti pairs at 3.93 Å and all at 7.17 Å)", "energy_meV_per_magnetic_atom": -8.3}, {"order": "spins opposed in none of the Ti–Ti pairs at 3.64 Å, all of the Nb–Ti pairs at 3.93 Å and none at 7.17 Å", "energy_meV_per_magnetic_atom": -7.1}, {"order": "parallel spins", "energy_meV_per_magnetic_atom": 0}]}, "ground_state": {"method": "r²SCAN", "program": "dft", "energy_above_hull_meV_per_atom": 59}, "notes_on_the_results": {"notes": ["By their coarse meshes of k-points, the list's energies can be several meV off.", "The crystal's relaxation moved far from the starting structure.", "The magnetic order is undecided, since the lowest states are too close to rank with confidence. One of them has a net moment of 2.0 μB per formula unit, and the values are for another. Spins are parallel out to 3.64 Å, and opposed in all of the Nb–Ti pairs at 3.93 Å.", "This is the lowest state found from 24 collinear starts. The list's distances and energies, per Ti or Nb atom, are from rougher runs with fewer k-points, on one structure close to the final one. With the two compared states relaxed and with the full k-points, this state lies 2.7 meV per Ti or Nb atom below parallel spins. The list leaves out further states, from +0.3 up."]}}